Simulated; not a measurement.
{"formula": "Bi4(P2Se6)3", "space_group": "P-1", "property": "point defect", "of": {"defect": "interstitial H"}, "method": {"name": "HSE06 supercell at one k-point, with the atoms held where r²SCAN+rVV10 left them after a search in PBEsol, and corrected for its size", "program": "VASP 6.6.1, with our DFT code for the band gap and the permittivities, and pydefect 0.10.1 for the correction", "known_error": "Hydrogen's levels were 0.09 eV from measured ones on average in eight semiconductors."}, "notes": ["Charges from +1 to −1 were calculated, in a supercell of 112 atoms whose images lie 13.6 Å apart. There, at one mean-value k-point, away from Γ, VASP relaxed 14 defect structures with PBEsol, and then, with r²SCAN+rVV10, the best at each charge that the defect held. A relaxation stops, often at its first step in the second functional, once it is predicted to gain under 4 meV more in the first or 8 meV in the second, and that gain is counted. One that runs out of steps may have up to 50 meV left. The size correction (after Kumagai and Oba) uses a static permittivity of 22 to 40 by axis.", "Only its likeliest places were calculated, so a lower one may have been missed. Only the nearest neighbours are listed, so longer bonds may be left out.", "The remaining notes are on the crystal's structure and ground state.", "Without spin–orbit coupling, the gap in r²SCAN+rVV10 of a compound of Pb, Bi or Po can be far wider than the real one, as it is in PbTe and Bi₂Te₃.", "With spin–orbit coupling a gap in r²SCAN+rVV10 is usually too narrow, so it needn't be nearer the real one than the gap without."], "caution": "Some of these results are doubtful; see the notes after them.", "values": {"host_band_gap_eV": 2.04, "stable_charges": [1, -1], "transition_levels": [{"charges": "+1/-1", "above_valence_band_eV": 1.48, "below_conduction_band_eV": 0.57}]}, "structure": {"cell": {"a": 6.796, "b": 12.261, "c": 17.899, "alpha": 93.81, "beta": 90.43, "gamma": 91.58}, "sites": [["Bi", "2i", 0.0211, 0.1001, 0.1128], ["Bi", "2i", 0.0664, 0.4673, 0.8108], ["Bi", "2i", 0.4317, 0.9721, 0.3103], ["Bi", "2i", 0.4704, 0.6053, 0.6158], ["P", "2i", 0.0525, 0.1647, 0.7716], ["P", "2i", 0.0611, 0.4894, 0.4423], ["P", "2i", 0.0732, 0.8248, 0.113], ["P", "2i", 0.4278, 0.4131, 0.1512], ["P", "2i", 0.4308, 0.0792, 0.4872], ["P", "2i", 0.4523, 0.7468, 0.8197], ["Se", "2i", 0.1168, 0.9888, 0.7494], ["Se", "2i", 0.1203, 0.3179, 0.4193], ["Se", "2i", 0.1432, 0.6553, 0.0835], ["Se", "2i", 0.155, 0.3782, 0.0861], ["Se", "2i", 0.1593, 0.4362, 0.6271], ["Se", "2i", 0.1725, 0.7771, 0.3009], ["Se", "2i", 0.1651, 0.0294, 0.4216], ["Se", "2i", 0.1677, 0.1043, 0.9519], ["Se", "2i", 0.1986, 0.7008, 0.7463], ["Se", "2i", 0.3009, 0.1887, 0.244], ["Se", "2i", 0.3144, 0.2706, 0.779], ["Se", "2i", 0.3273, 0.9396, 0.114], ["Se", "2i", 0.3344, 0.5949, 0.446], ["Se", "2i", 0.3514, 0.8501, 0.5869], ["Se", "2i", 0.3552, 0.5102, 0.9203], ["Se", "2i", 0.3643, 0.1668, 0.5938], ["Se", "2i", 0.3753, 0.5095, 0.258], ["Se", "2i", 0.3886, 0.8322, 0.9267]], "relaxed_in": "r²SCAN+rVV10", "starting_structure": "a measured one from the Crystallography Open Database"}, "ground_state": {"method": "r²SCAN+rVV10", "program": "our DFT code", "energy_above_hull_meV_per_atom": 0, "magnetic_order": "none"}, "notes_on_the_results": {"notes": ["VASP then ran HSE06 on four of the defect's structures and on the perfect cell, with the atoms held. Those are the states that were stable in r²SCAN or might become so, and the hybrid hasn't tested any other charge. The valence-band top is the perfect cell's highest level, moved by r²SCAN's step from its k-point to the true top, and the gap of 2.0 eV is HSE06's by our DFT code. These values leave out spin–orbit coupling, which narrows the ground state's gap by 0.39 eV.", "As the Fermi level rises through the gap, the defect's charge goes from +1 to −1. (+1/−1) lies 1.48 eV above the valence-band top and 0.57 eV below the conduction-band bottom. It takes more than one electron at once (negative U), and there the charge 0 lies 0.53 eV higher.", "Counting from the valence-band top, the study from r²SCAN+rVV10's energies, in the same gap, has (+1/−1) at 1.39 eV.", "At a charge of +1, it has 1 Se at 1.50 Å. At a charge of −1, it has 1 P at 1.41 Å.", "Another form of this crystal is 1 meV per atom lower, so this one may be unstable to a distortion that this supercell can't hold.", "The remaining notes are on the crystal's structure and ground state.", "The ground state's band edges weren't searched for again with spin–orbit coupling, so its gap with that may be too wide."]}, "run_times": {"this_property": ["Our DFT code, r²SCAN single point, 2 runs (56 atoms): 22 s (6 k-points) and 65 s (30 k-points) on 16 vCPUs (AMD EPYC).", "Our DFT code, r²SCAN single point with band energies, 4 runs (56 atoms): from 45 s (18 k-points, bands at 4 k-points) to 2.5 min (6 k-points, bands at 70 k-points) on 16 vCPUs (AMD EPYC), summing to 6.3 min.", "Our DFT code, HSE06 single point with band energies (56 atoms, 4 k-points, bands at 3 k-points): 31 min on 32 vCPUs (AMD EPYC).", "Our DFT code, r²SCAN DFPT Γ-point phonons, permittivity and Born charges with their ground state (56 atoms, 12 k-points, further k-points of its own for the field's response): 33 min on 16 vCPUs (AMD EPYC).", "pydefect, finite-size charge corrections, 28 runs: 2 to 8 s each on 4 vCPUs, summing to 85 s.", "Its runs, timed or not, include those on the perfect crystal, and the semilocal search for the defect's structures."]}}